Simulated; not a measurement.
{"material": "amorphous Sc₀.₇Si₀.₃O₁.₄₁N₀.₁₆ on Ge", "family": "amorphous insulators on silicon, germanium and other cubic channels", "design": {"channel": "Ge", "host": "Sc", "guest": "Si", "share": 0.3, "nitrogen": 0.1}, "what": "one periodic stack of amorphous Sc₀.₇Si₀.₃O₁.₄₁N₀.₁₆ and Ge(001), with two interfaces", "formula": "Sc38Ge88N10O90Si16", "method": "A stack is periodic, with two abrupt interfaces on Ge(001), and has no native oxide, interlayer, hydrogen or fixed charge. The insulator has just enough extra anions to take the electrons of the faces' cut bonds. The insulator was melted and quenched between the faces by the learned potential PET-MAD, with every mass set to 25 u, under restraints that keep the channel whole, its back bonds free of anions, the anions apart and the film unpolarised. Then r²SCAN relaxed it for up to about eight steps at one k-point, with the channel's inner planes held, and lined up the two sides by the potentials at their atoms. The insulator's edges are medians over 6 cells of the glass alone, which PET-MAD quenched and r²SCAN relaxed. They are from PBE0 with 1/ε∞ of exact exchange, in one snapshot of PET-MAD's zero-point and 300 K vibrations. The channel's edges are HSE06's at r²SCAN's lattice, with the valence edge raised as spin–orbit coupling raises r²SCAN's. The code is our DFT code, but for the channel's lattice and spin–orbit shift and the glass's ε∞, which are VASP's.", "check_against_measurements": {"summary": "This method failed its check, against internal photoemission from one group on 12 channels and photoemission from seven groups on silicon. Between channels, a change in the insulator's conduction edge over the channel's valence edge was 0.68 eV off (root mean square), where 0.5 was allowed and predicting no change gives 0.70. A change of insulator was 0.69 eV off for electrons, against 0.64, and 0.87 for holes, against 0.92. Without silica, both were about twice as far off as predicting no change. Against internal photoemission, the conduction edges of insulators other than silica lay 0.5 eV too low on silicon, on average, and 0.5 eV too high on germanium. Barriers for holes were 0.7 eV too high on average, and Al₂O₃'s and HfO₂'s on silicon 0.9 to 2.3 eV too high. Nine of the alloy channels weren't compared, SiGe among them. The channel's gap, which the barrier for electrons subtracts, is unchecked, as are the density, the permittivity and the bonds.", "properties": {}}, "caveats": ["The potential feels no long-range field, and it sets where the ions near the interface end up, and so the interface's dipole. Melting eight pairs again in r²SCAN moved their mean barriers by up to 0.7 eV, and the standard errors leave that out.", "A stack has a gap if r²SCAN gives it over 0.3 eV at its one k-point. The others are averaged in, and the mean is unsound if they are the majority.", "By our own rule, a cell is partly crystallised if its cations' strongest Bragg peak is over half a perfect crystal's. Glassy ones have 0.15 to 0.4 of it, and some lie between.", "The hybrid's gaps of these glasses can miss those of real films by about 2 eV either way. Silica's is 9.9 eV against a measured 8.9 (Afanas'ev and Stesmans, 2000)."], "this_stack": {"electron_barrier_ev": 2.648, "hole_barrier_ev": 2.629, "r2scan_gap_at_one_k_point_ev": 0.555}, "mean_of_all_stacks": {"electron_barrier_ev": 2.666, "hole_barrier_ev": 2.61, "percent_with_a_gap": 70.0}, "partly_crystallised": false, "strongest_bragg_peak_of_the_cations": 0.254, "mean_atom_of_the_channel_faces": {"bonds_to_insulator_anions": 2.0, "bonds_to_insulator_cations": 0.0, "bonds_along_the_face": 0.0, "share_with_under_four_bonds": 0.0}, "largest_force_left_ev_angstrom": 0.1, "quench_ps": 14.4, "structure_from_learned_potential": {"lattice_angstrom": [[11.361, 0.0, 0.0], [0.0, 11.361, 0.0], [0.0, 0.0, 32.105]], "sites_fractional": [["Ge", 0.0182, 0.0431, 0.4482], ["Ge", 0.2392, 0.2282, 0.4384], ["Ge", 0.9938, 0.4744, 0.4408], ["Ge", 0.2759, 0.7843, 0.4489], ["Ge", 0.5057, 0.971, 0.444], ["Ge", 0.7839, 0.2697, 0.4466], ["Ge", 0.5457, 0.5327, 0.4451], ["Ge", 0.7536, 0.7427, 0.4463], ["Ge", 0.1328, 0.3706, 0.3954], ["Ge", 0.3895, 0.1166, 0.4007], ["Ge", 0.1235, 0.8837, 0.4049], ["Ge", 0.3811, 0.6303, 0.4045], ["Ge", 0.6396, 0.3802, 0.4011], ["Ge", 0.879, 0.1298, 0.3975], ["Ge", 0.6337, 0.862, 0.397], ["Ge", 0.8773, 0.6203, 0.4003], ["Ge", 0.0015, 0.2522, 0.3526], ["Ge", 0.2519, 0.0005, 0.3563], ["Ge", 0.0031, 0.7519, 0.3579], ["Ge", 0.2565, 0.5057, 0.3563], ["Ge", 0.5057, 0.2533, 0.3571], ["Ge", 0.7512, 0.0, 0.3553], ["Ge", 0.4995, 0.7482, 0.3544], ["Ge", 0.7547, 0.5024, 0.3538], ["Ge", 0.125, 0.125, 0.3096], ["Ge", 0.375, 0.375, 0.3096], ["Ge", 0.125, 0.625, 0.3096], ["Ge", 0.375, 0.875, 0.3096], ["Ge", 0.625, 0.125, 0.3096], ["Ge", 0.875, 0.375, 0.3096], ["Ge", 0.625, 0.625, 0.3096], ["Ge", 0.875, 0.875, 0.3096], ["Ge", 0.0, 0.0, 0.2654], ["Ge", 0.25, 0.25, 0.2654], ["Ge", 0.0, 0.5, 0.2654], ["Ge", 0.25, 0.75, 0.2654], ["Ge", 0.5, 0.0, 0.2654], ["Ge", 0.75, 0.25, 0.2654], ["Ge", 0.5, 0.5, 0.2654], ["Ge", 0.75, 0.75, 0.2654], ["Ge", 0.125, 0.375, 0.2212], ["Ge", 0.375, 0.125, 0.2212], ["Ge", 0.125, 0.875, 0.2212], ["Ge", 0.375, 0.625, 0.2212], ["Ge", 0.625, 0.375, 0.2212], ["Ge", 0.875, 0.125, 0.2212], ["Ge", 0.625, 0.875, 0.2212], ["Ge", 0.875, 0.625, 0.2212], ["Ge", 0.0, 0.25, 0.1769], ["Ge", 0.25, 0.0, 0.1769], ["Ge", 0.0, 0.75, 0.1769], ["Ge", 0.25, 0.5, 0.1769], ["Ge", 0.5, 0.25, 0.1769], ["Ge", 0.75, 0.0, 0.1769], ["Ge", 0.5, 0.75, 0.1769], ["Ge", 0.75, 0.5, 0.1769], ["Ge", 0.125, 0.125, 0.1327], ["Ge", 0.375, 0.375, 0.1327], ["Ge", 0.125, 0.625, 0.1327], ["Ge", 0.375, 0.875, 0.1327], ["Ge", 0.625, 0.125, 0.1327], ["Ge", 0.875, 0.375, 0.1327], ["Ge", 0.625, 0.625, 0.1327], ["Ge", 0.875, 0.875, 0.1327], ["Ge", 0.9939, 0.0021, 0.0888], ["Ge", 0.2453, 0.2572, 0.088], ["Ge", 0.9955, 0.4953, 0.0843], ["Ge", 0.2616, 0.7395, 0.0908], ["Ge", 0.5028, 0.0, 0.0904], ["Ge", 0.7609, 0.2494, 0.0858], ["Ge", 0.5056, 0.4997, 0.0858], ["Ge", 0.7487, 0.7522, 0.0857], ["Ge", 0.121, 0.3643, 0.0363], ["Ge", 0.386, 0.1379, 0.0505], ["Ge", 0.1271, 0.8668, 0.0559], ["Ge", 0.3809, 0.6244, 0.0401], ["Ge", 0.6468, 0.3874, 0.0424], ["Ge", 0.8831, 0.1223, 0.0372], ["Ge", 0.6203, 0.8821, 0.0422], ["Ge", 0.8699, 0.6263, 0.0397], ["Ge", 0.0526, 0.1856, 0.9854], ["Ge", 0.2609, 0.9917, 0.0197], ["Ge", 0.0335, 0.7345, 0.0071], ["Ge", 0.235, 0.5158, 0.9971], ["Ge", 0.5289, 0.2455, 0.0059], ["Ge", 0.714, 0.0364, 0.999], ["Ge", 0.4662, 0.7906, 0.9963], ["Ge", 0.739, 0.5212, 0.9873], ["O", 0.5196, 0.9174, 0.5934], ["Sc", 0.4985, 0.5985, 0.6586], ["Si", 0.6918, 0.2804, 0.7572], ["O", 0.3974, 0.85, 0.8677], ["O", 0.196, 0.3883, 0.7104], ["N", 0.1329, 0.1457, 0.4703], ["O", 0.3952, 0.5266, 0.6158], ["O", 0.9855, 0.933, 0.6474], ["Sc", 0.7792, 0.9616, 0.7525], ["Si", 0.3726, 0.9103, 0.5978], ["O", 0.782, 0.2201, 0.7925], ["O", 0.1373, 0.4635, 0.8587], ["O", 0.1399, 0.6035, 0.6964], ["O", 0.3716, 0.3878, 0.5503], ["O", 0.0554, 0.1722, 0.9292], ["N", 0.6116, 0.139, 0.9747], ["O", 0.545, 0.7794, 0.6641], ["O", 0.8342, 0.6001, 0.7099], ["O", 0.9991, 0.8158, 0.7162], ["O", 0.136, 0.6342, 0.9809], ["Si", 0.0531, 0.5196, 0.5342], ["O", 0.8077, 0.641, 0.7921], ["Si", 0.2038, 0.2376, 0.712], ["O", 0.1732, 0.5888, 0.5551], ["O", 0.6011, 0.9605, 0.8945], ["O", 0.6292, 0.5639, 0.9526], ["O", 0.7418, 0.094, 0.5688], ["O", 0.7551, 0.9346, 0.64], ["O", 0.5467, 0.1978, 0.6005], ["Sc", 0.8051, 0.4653, 0.8196], ["Sc", 0.0663, 0.9866, 0.698], ["Sc", 0.8987, 0.1954, 0.6836], ["Si", 0.745, 0.9542, 0.9062], ["O", 0.4464, 0.5192, 0.8016], ["O", 0.585, 0.6914, 0.8542], ["O", 0.6012, 0.9997, 0.4848], ["Sc", 0.7501, 0.7434, 0.841], ["Sc", 0.6235, 0.0511, 0.6188], ["Sc", 0.4823, 0.1256, 0.7367], ["N", 0.9091, 0.3948, 0.8744], ["O", 0.2975, 0.6265, 0.856], ["Sc", 0.974, 0.2238, 0.7751], ["O", 0.0759, 0.2411, 0.8412], ["O", 0.615, 0.6416, 0.7488], ["O", 0.4549, 0.4304, 0.8887], ["O", 0.3092, 0.8128, 0.7929], ["O", 0.7753, 0.9695, 0.9546], ["O", 0.3574, 0.9071, 0.6492], ["O", 0.3306, 0.2462, 0.9121], ["O", 0.3404, 0.8838, 0.9919], ["N", 0.0102, 0.9371, 0.8724], ["O", 0.1478, 0.2083, 0.7594], ["Sc", 0.1605, 0.9567, 0.5512], ["Sc", 0.8938, 0.7668, 0.5413], ["O", 0.1608, 0.7717, 0.9011], ["O", 0.3194, 0.0348, 0.5784], ["Sc", 0.1787, 0.596, 0.904], ["O", 0.1811, 0.0793, 0.9816], ["O", 0.9163, 0.1694, 0.6239], ["O", 0.2116, 0.569, 0.7679], ["O", 0.9295, 0.0624, 0.4949], ["Si", 0.0293, 0.3778, 0.8456], ["N", 0.8172, 0.8961, 0.81], ["Si", 0.8884, 0.5123, 0.9048], ["O", 0.8254, 0.7067, 0.6189], ["O", 0.9152, 0.3515, 0.4657], ["N", 0.279, 0.477, 0.9448], ["Sc", 0.2505, 0.4416, 0.596], ["Sc", 0.6665, 0.7938, 0.6079], ["O", 0.8583, 0.453, 0.6426], ["Sc", 0.2759, 0.4854, 0.8182], ["O", 0.0592, 0.5471, 0.4841], ["N", 0.2761, 0.8172, 0.5752], ["O", 0.9746, 0.3957, 0.7981], ["O", 0.4885, 0.2282, 0.5187], ["O", 0.7867, 0.5862, 0.8775], ["O", 0.5999, 0.4804, 0.6848], ["O", 0.7298, 0.2452, 0.7091], ["O", 0.6122, 0.6228, 0.6022], ["Si", 0.4692, 0.8989, 0.9069], ["O", 0.0051, 0.8884, 0.561], ["Sc", 0.6558, 0.2493, 0.5494], ["Sc", 0.8737, 0.8038, 0.67], ["Sc", 0.7871, 0.5346, 0.5957], ["O", 0.762, 0.806, 0.7251], ["O", 0.4991, 0.7989, 0.9419], ["Sc", 0.5119, 0.1602, 0.918], ["O", 0.0667, 0.8358, 0.8033], ["O", 0.983, 0.8336, 0.9702], ["O", 0.3846, 0.8885, 0.4655], ["Sc", 0.0234, 0.2162, 0.5165], ["Si", 0.3247, 0.9175, 0.7586], ["O", 0.7924, 0.0692, 0.8796], ["N", 0.8336, 0.8231, 0.4839], ["Sc", 0.3903, 0.1988, 0.5763], ["O", 0.478, 0.3215, 0.959], ["Si", 0.2406, 0.5247, 0.7202], ["O", 0.8478, 0.4687, 0.9514], ["O", 0.0992, 0.4113, 0.6284], ["O", 0.205, 0.9067, 0.731], ["O", 0.2236, 0.0477, 0.8604], ["Si", 0.4193, 0.3462, 0.5046], ["O", 0.4356, 0.8902, 0.728], ["O", 0.994, 0.6097, 0.9084], ["O", 0.6515, 0.4255, 0.8449], ["O", 0.6475, 0.6335, 0.4678], ["O", 0.35, 0.0469, 0.7785], ["Si", 0.9615, 0.926, 0.8215], ["Sc", 0.9749, 0.1118, 0.8746], ["Sc", 0.502, 0.3394, 0.8292], ["O", 0.9311, 0.5791, 0.5524], ["O", 0.9421, 0.3439, 0.7131], ["Sc", 0.7668, 0.4374, 0.6953], ["Sc", 0.2386, 0.1668, 0.8123], ["Sc", 0.1997, 0.868, 0.8525], ["O", 0.2671, 0.2707, 0.6092], ["O", 0.9165, 0.0669, 0.7266], ["Sc", 0.5064, 0.5276, 0.5634], ["N", 0.1087, 0.1673, 0.6792], ["O", 0.0709, 0.3792, 0.5426], ["Sc", 0.8922, 0.0036, 0.5993], ["Sc", 0.2349, 0.1043, 0.9181], ["O", 0.0833, 0.1203, 0.5643], ["O", 0.5089, 0.4534, 0.4925], ["O", 0.6709, 0.4203, 0.5653], ["O", 0.7608, 0.8674, 0.56], ["O", 0.3978, 0.6404, 0.5354], ["Si", 0.4747, 0.8978, 0.679], ["Sc", 0.9839, 0.797, 0.9119], ["O", 0.2116, 0.759, 0.4996], ["N", 0.546, 0.2795, 0.767], ["Sc", 0.6811, 0.0988, 0.8269], ["O", 0.3403, 0.1997, 0.7117], ["O", 0.324, 0.3117, 0.82], ["O", 0.3792, 0.5456, 0.7095], ["Sc", 0.7567, 0.9897, 0.5105], ["O", 0.7244, 0.4233, 0.76], ["Sc", 0.6055, 0.5436, 0.8898], ["Sc", 0.0211, 0.4689, 0.6771], ["Sc", 0.5318, 0.4881, 0.7464], ["O", 0.7979, 0.8258, 0.8952], ["Si", 0.3766, 0.379, 0.927], ["Sc", 0.1212, 0.7499, 0.7489], ["Si", 0.2726, 0.7013, 0.5426], ["Sc", 0.0955, 0.2277, 0.6182], ["O", 0.4019, 0.0195, 0.9236], ["O", 0.5435, 0.0251, 0.6784], ["O", 0.6299, 0.04, 0.7711], ["O", 0.3141, 0.3302, 0.4723], ["O", 0.7415, 0.2157, 0.4951], ["O", 0.978, 0.0675, 0.8084], ["Sc", 0.4268, 0.7032, 0.8269], ["O", 0.5559, 0.1849, 0.859], ["Si", 0.7545, 0.6706, 0.7445]]}, "structure_after_r2scan": {"lattice_angstrom": [[11.361, 0.0, 0.0], [0.0, 11.361, 0.0], [0.0, 0.0, 32.105]], "sites_fractional": [["Ge", 0.0138, 0.041, 0.4454], ["Ge", 0.2321, 0.2263, 0.4361], ["Ge", 0.9868, 0.4701, 0.4383], ["Ge", 0.2715, 0.7815, 0.4464], ["Ge", 0.4983, 0.9687, 0.4418], ["Ge", 0.7767, 0.2658, 0.4449], ["Ge", 0.5385, 0.5309, 0.4435], ["Ge", 0.7472, 0.7394, 0.445], ["Ge", 0.1277, 0.3685, 0.3939], ["Ge", 0.3847, 0.116, 0.4003], ["Ge", 0.1211, 0.8808, 0.404], ["Ge", 0.3765, 0.6279, 0.4038], ["Ge", 0.6347, 0.3796, 0.4008], ["Ge", 0.8732, 0.1265, 0.3966], ["Ge", 0.6292, 0.8605, 0.3963], ["Ge", 0.8728, 0.6189, 0.3997], ["Ge", 0.9967, 0.2492, 0.3516], ["Ge", 0.2497, 0.999, 0.3555], ["Ge", 0.0008, 0.7498, 0.3568], ["Ge", 0.2539, 0.5033, 0.3551], ["Ge", 0.5026, 0.2512, 0.3563], ["Ge", 0.7475, 0.997, 0.354], ["Ge", 0.4967, 0.7455, 0.3535], ["Ge", 0.7521, 0.5006, 0.353], ["Ge", 0.125, 0.125, 0.3096], ["Ge", 0.375, 0.375, 0.3096], ["Ge", 0.125, 0.625, 0.3096], ["Ge", 0.375, 0.875, 0.3096], ["Ge", 0.625, 0.125, 0.3096], ["Ge", 0.875, 0.375, 0.3096], ["Ge", 0.625, 0.625, 0.3096], ["Ge", 0.875, 0.875, 0.3096], ["Ge", 0.0, 0.0, 0.2654], ["Ge", 0.25, 0.25, 0.2654], ["Ge", 0.0, 0.5, 0.2654], ["Ge", 0.25, 0.75, 0.2654], ["Ge", 0.5, 0.0, 0.2654], ["Ge", 0.75, 0.25, 0.2654], ["Ge", 0.5, 0.5, 0.2654], ["Ge", 0.75, 0.75, 0.2654], ["Ge", 0.125, 0.375, 0.2212], ["Ge", 0.375, 0.125, 0.2212], ["Ge", 0.125, 0.875, 0.2212], ["Ge", 0.375, 0.625, 0.2212], ["Ge", 0.625, 0.375, 0.2212], ["Ge", 0.875, 0.125, 0.2212], ["Ge", 0.625, 0.875, 0.2212], ["Ge", 0.875, 0.625, 0.2212], ["Ge", 0.0, 0.25, 0.1769], ["Ge", 0.25, 0.0, 0.1769], ["Ge", 0.0, 0.75, 0.1769], ["Ge", 0.25, 0.5, 0.1769], ["Ge", 0.5, 0.25, 0.1769], ["Ge", 0.75, 0.0, 0.1769], ["Ge", 0.5, 0.75, 0.1769], ["Ge", 0.75, 0.5, 0.1769], ["Ge", 0.125, 0.125, 0.1327], ["Ge", 0.375, 0.375, 0.1327], ["Ge", 0.125, 0.625, 0.1327], ["Ge", 0.375, 0.875, 0.1327], ["Ge", 0.625, 0.125, 0.1327], ["Ge", 0.875, 0.375, 0.1327], ["Ge", 0.625, 0.625, 0.1327], ["Ge", 0.875, 0.875, 0.1327], ["Ge", 0.9932, 0.0013, 0.0891], ["Ge", 0.2446, 0.2569, 0.0881], ["Ge", 0.9929, 0.4937, 0.0836], ["Ge", 0.2597, 0.7407, 0.0905], ["Ge", 0.5017, 0.0005, 0.0903], ["Ge", 0.7607, 0.2502, 0.0855], ["Ge", 0.503, 0.5015, 0.0859], ["Ge", 0.7478, 0.7521, 0.0857], ["Ge", 0.1212, 0.3647, 0.0358], ["Ge", 0.3829, 0.1366, 0.0499], ["Ge", 0.1233, 0.8655, 0.0548], ["Ge", 0.3775, 0.6251, 0.0387], ["Ge", 0.641, 0.3857, 0.0423], ["Ge", 0.8779, 0.1166, 0.0364], ["Ge", 0.6172, 0.8814, 0.0416], ["Ge", 0.8663, 0.6254, 0.0385], ["Ge", 0.0475, 0.1841, 0.9859], ["Ge", 0.2573, 0.9909, 0.0198], ["Ge", 0.029, 0.7348, 0.0057], ["Ge", 0.2302, 0.5171, 0.9962], ["Ge", 0.525, 0.2432, 0.0055], ["Ge", 0.7071, 0.0342, 0.9977], ["Ge", 0.4608, 0.7936, 0.9955], ["Ge", 0.7291, 0.5192, 0.9868], ["O", 0.4989, 0.9154, 0.5918], ["Sc", 0.4789, 0.5934, 0.6569], ["Si", 0.6747, 0.2778, 0.7558], ["O", 0.384, 0.8478, 0.867], ["O", 0.1776, 0.3852, 0.7085], ["N", 0.1255, 0.1453, 0.4681], ["O", 0.3777, 0.5221, 0.6134], ["O", 0.9617, 0.93, 0.6471], ["Sc", 0.7552, 0.9636, 0.7497], ["Si", 0.3519, 0.9081, 0.596], ["O", 0.7644, 0.2142, 0.7905], ["O", 0.1196, 0.464, 0.8564], ["O", 0.1205, 0.6002, 0.6943], ["O", 0.3555, 0.3855, 0.5474], ["O", 0.0468, 0.1702, 0.9299], ["N", 0.6048, 0.1367, 0.9736], ["O", 0.5233, 0.7751, 0.6623], ["O", 0.8106, 0.6011, 0.7074], ["O", 0.9777, 0.8106, 0.7144], ["O", 0.13, 0.6336, 0.9797], ["Si", 0.0382, 0.5183, 0.5317], ["O", 0.7898, 0.6436, 0.79], ["Si", 0.1845, 0.2349, 0.7107], ["O", 0.157, 0.5883, 0.5526], ["O", 0.5925, 0.9574, 0.8913], ["O", 0.619, 0.5657, 0.9528], ["O", 0.723, 0.0902, 0.5678], ["O", 0.7321, 0.93, 0.6386], ["O", 0.5272, 0.1945, 0.5975], ["Sc", 0.789, 0.4672, 0.8175], ["Sc", 0.0443, 0.9826, 0.6973], ["Sc", 0.882, 0.1927, 0.6818], ["Si", 0.7356, 0.952, 0.9048], ["O", 0.4289, 0.5169, 0.8001], ["O", 0.5694, 0.6896, 0.8528], ["O", 0.5938, 0.0014, 0.4824], ["Sc", 0.732, 0.7445, 0.8393], ["Sc", 0.6016, 0.0492, 0.6177], ["Sc", 0.4621, 0.1242, 0.736], ["N", 0.8923, 0.3957, 0.8724], ["O", 0.2866, 0.6184, 0.8557], ["Sc", 0.9545, 0.2211, 0.7734], ["O", 0.0613, 0.2416, 0.8406], ["O", 0.5949, 0.6395, 0.748], ["O", 0.4481, 0.427, 0.8889], ["O", 0.2873, 0.8111, 0.7928], ["O", 0.763, 0.9612, 0.9536], ["O", 0.3358, 0.9027, 0.6473], ["O", 0.3252, 0.2441, 0.9122], ["O", 0.3334, 0.8839, 0.9903], ["N", 0.9946, 0.9318, 0.87], ["O", 0.1293, 0.2074, 0.7583], ["Sc", 0.139, 0.9579, 0.5498], ["Sc", 0.8752, 0.7631, 0.5429], ["O", 0.1449, 0.7668, 0.8976], ["O", 0.2994, 0.0336, 0.5774], ["Sc", 0.166, 0.5919, 0.9025], ["O", 0.1761, 0.0803, 0.9821], ["O", 0.8992, 0.1662, 0.6221], ["O", 0.1931, 0.5658, 0.766], ["O", 0.9235, 0.0575, 0.4919], ["Si", 0.012, 0.3772, 0.8438], ["N", 0.7939, 0.9055, 0.8088], ["Si", 0.8733, 0.5112, 0.9036], ["O", 0.8082, 0.7058, 0.6149], ["O", 0.909, 0.3467, 0.4631], ["N", 0.2703, 0.4748, 0.9439], ["Sc", 0.2319, 0.4387, 0.5935], ["Sc", 0.6451, 0.7916, 0.6056], ["O", 0.8395, 0.4529, 0.641], ["Sc", 0.2599, 0.4815, 0.8163], ["O", 0.0446, 0.5465, 0.4819], ["N", 0.2564, 0.8169, 0.5718], ["O", 0.9567, 0.3926, 0.7963], ["O", 0.4739, 0.2267, 0.5153], ["O", 0.7729, 0.5878, 0.8764], ["O", 0.5806, 0.4762, 0.6836], ["O", 0.7118, 0.2415, 0.7077], ["O", 0.5948, 0.6186, 0.6007], ["Si", 0.46, 0.8977, 0.905], ["O", 0.9833, 0.8907, 0.5606], ["Sc", 0.6401, 0.2441, 0.5471], ["Sc", 0.8524, 0.7984, 0.6685], ["Sc", 0.7686, 0.5312, 0.5934], ["O", 0.7404, 0.8061, 0.7236], ["O", 0.493, 0.8007, 0.9408], ["Sc", 0.5054, 0.1608, 0.9171], ["O", 0.0412, 0.8315, 0.801], ["O", 0.9775, 0.8321, 0.9684], ["O", 0.3791, 0.8848, 0.4636], ["Sc", 0.0098, 0.2151, 0.513], ["Si", 0.3031, 0.9135, 0.7577], ["O", 0.7853, 0.0685, 0.88], ["N", 0.8216, 0.819, 0.4844], ["Sc", 0.3716, 0.1971, 0.5728], ["O", 0.4716, 0.3217, 0.9595], ["Si", 0.2211, 0.522, 0.7183], ["O", 0.8334, 0.4649, 0.95], ["O", 0.0808, 0.4075, 0.6261], ["O", 0.1823, 0.9035, 0.7306], ["O", 0.2025, 0.0495, 0.8614], ["Si", 0.4069, 0.3466, 0.5019], ["O", 0.4116, 0.8826, 0.7265], ["O", 0.9803, 0.6059, 0.9085], ["O", 0.6361, 0.4294, 0.8426], ["O", 0.6387, 0.6323, 0.4657], ["O", 0.3286, 0.0433, 0.7773], ["Si", 0.9413, 0.9261, 0.8197], ["Sc", 0.9693, 0.1085, 0.8743], ["Sc", 0.4889, 0.337, 0.8284], ["O", 0.9158, 0.5751, 0.5505], ["O", 0.9228, 0.3425, 0.7108], ["Sc", 0.7481, 0.4348, 0.6937], ["Sc", 0.2194, 0.1658, 0.8116], ["Sc", 0.1784, 0.8687, 0.8505], ["O", 0.2499, 0.2692, 0.6064], ["O", 0.8965, 0.0652, 0.7258], ["Sc", 0.4889, 0.5241, 0.5618], ["N", 0.0892, 0.1644, 0.6778], ["O", 0.0581, 0.3783, 0.5401], ["Sc", 0.8689, 0.9998, 0.599], ["Sc", 0.2286, 0.1031, 0.9185], ["O", 0.0708, 0.1225, 0.5613], ["O", 0.4982, 0.4534, 0.4909], ["O", 0.6536, 0.4153, 0.5636], ["O", 0.74, 0.8655, 0.5586], ["O", 0.3827, 0.6386, 0.5336], ["Si", 0.4522, 0.8927, 0.6776], ["Sc", 0.9696, 0.792, 0.9104], ["O", 0.2009, 0.7526, 0.4954], ["N", 0.5284, 0.2805, 0.7652], ["Sc", 0.6704, 0.0899, 0.8262], ["O", 0.3212, 0.1974, 0.7105], ["O", 0.3096, 0.3081, 0.8196], ["O", 0.3597, 0.5429, 0.7077], ["Sc", 0.7474, 0.9852, 0.5087], ["O", 0.7098, 0.4202, 0.7585], ["Sc", 0.5935, 0.5441, 0.8893], ["Sc", 0.003, 0.4662, 0.6746], ["Sc", 0.5129, 0.4847, 0.7449], ["O", 0.7866, 0.8232, 0.893], ["Si", 0.3701, 0.3771, 0.9273], ["Sc", 0.0987, 0.7455, 0.7475], ["Si", 0.257, 0.6995, 0.5397], ["Sc", 0.0788, 0.2245, 0.6163], ["O", 0.3952, 0.0194, 0.9219], ["O", 0.5215, 0.0198, 0.6773], ["O", 0.6072, 0.0394, 0.7704], ["O", 0.3046, 0.3342, 0.4683], ["O", 0.7369, 0.2142, 0.4942], ["O", 0.9678, 0.0663, 0.8075], ["Sc", 0.4101, 0.7001, 0.8259], ["O", 0.5495, 0.1847, 0.8581], ["Si", 0.733, 0.6706, 0.7427]]}, "definitions": "The barrier for holes is the channel's valence edge less the insulator's, and that for electrons is the insulator's conduction edge less the channel's. By our own rule, the glass's valence edge passes over one filled level for every 20 anions, which in oxides usually puts it 0.2 to 0.7 eV under the highest, and with nitrogen can put it further. Its conduction edge passes over up to as many empty levels that are spread over fewer than ten atoms.", "run_times": ["r²SCAN and HSE06 on the channel's crystal in our DFT code (8 atoms): 44 s on 16 vCPUs (Intel Xeon).", "melt, quench and vibrations of the glass with PET-MAD, 6 runs (113 atoms): 1,718 to 2,060 s each on 4 vCPUs (AMD EPYC).", "r²SCAN relaxation of the glass in our DFT code, 6 runs (113 atoms): 241 to 870 s each on 16 vCPUs (Intel Xeon).", "levels of the glass in our DFT code, once with HSE06 and twice with dielectric-dependent PBE0, 6 runs (113 atoms): 326 to 711 s each on 16 vCPUs (AMD EPYC, Intel Xeon).", "melt and quench of the insulator on the channel with PET-MAD, 10 runs (242 atoms): 646 to 1,311 s each on 16 vCPUs (AMD EPYC, Intel Xeon).", "r²SCAN relaxation of the stack in our DFT code, 10 runs (242 atoms): 276 to 660 s each on 16 vCPUs (Intel Xeon)."]}